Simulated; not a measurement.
{"formula": "BaCoAl6", "space_group": "P4/mmm", "property": "Bader charges", "method": {"name": "r²SCAN, with Bader's analysis of the density", "program": "our DFT code", "known_error": "In our tests on over 100 crystals, our DFT code's and VASP's mean charges of an element differed by 0.01 e in the median, and by about 0.3 e at most, in perchlorates, where our DFT code's match a calculation with all the electrons."}, "notes": ["Sites are numbered by element in the order of the structure's list, and are given only where an element's atoms differ by 0.05 e or more.", "A Bader charge is not an oxidation state: in a salt it's usually smaller, and in an alloy it also counts how the atoms share the space.", "Our own script averages the atoms' charges, and gives any maximum of the density on a bond between two like atoms of a non-metal or metalloid to those atoms.", "Electrons between the atoms, as in an electride, count as an atom's unless the density has a maximum there.", "The remaining notes are on the crystal's structure and ground state.", "r²SCAN puts the magnetic metals Cr, Fe and Co too low in energy beside many of their compounds, so one that has been made can seem unstable, most of all where that element is among its competing phases."], "structure": {"cell": {"a": 4.287, "c": 8.575}, "sites": [["Ba", "1a", 0, 0, 0], ["Co", "1b", 0, 0, 0.5], ["Al", "2h", 0.5, 0.5, 0.1563], ["Al", "4i", 0, 0.5, 0.3484]], "relaxed_in": "r²SCAN", "starting_structure": "a guess, made by putting other elements into a known structure and scaling its cell"}, "values": {"mean_charges_e": {"Ba": 1.03, "Co": -2.97, "Al": 0.32}, "charges_of_unlike_sites_e": {"Al1": -0.82, "Al2": 0.9}, "mean_basin_volumes_Å3": {"Ba": 25.4, "Co": 28.1, "Al": 17.3}}, "ground_state": {"method": "r²SCAN", "program": "our DFT code", "energy_above_hull_meV_per_atom": 175, "magnetic_order": "none"}, "run_times": {"this_property": ["Our DFT code, r²SCAN single point with Bader charges (8 atoms, 512 k-points): 10 s on 4 vCPUs (AMD EPYC)."]}}